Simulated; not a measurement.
{"formula": "CrV3S6", "space_group": "P-1", "property": "altermagnetism and spin splitting", "method": {"name": "r²SCAN", "program": "dft", "known_error": "Its classing of a given order agreed with a second analysis for all 137 antiferromagnets in our tests, so it is as sure as the calculated order and structure."}, "notes": ["These values belong to the calculated collinear order, which may well not be the real one, and another order would have others.", "The remaining notes are on the crystal's structure and ground state.", "Without a U, r²SCAN can turn an insulating sulfide or selenide with moments into a metal, as r²SCAN did GaV₄S₈ in our tests, though most such metals had no gap in HSE06 either.", "r²SCAN can give a metal moments that are too large, or that the real one lacks, and can choose the wrong order."], "caution": "The crystal's structure or ground state is in some doubt; see the notes after the results.", "values": {"is_altermagnet": false, "largest_spin_moment_within_a_sphere_μB": 2.65}, "structure": {"cell": {"a": 5.856, "b": 5.934, "c": 6.562, "alpha": 90.07, "beta": 115.7, "gamma": 120.33}, "sites": [["Cr", "1a", 0, 0, 0], ["V", "1g", 0, 0.5, 0.5], ["V", "2i", 0.3631, 0.1835, 0.5141], ["S", "2i", 0.1507, 0.9136, 0.739], ["S", "2i", 0.1599, 0.7493, 0.2454], ["S", "2i", 0.5008, 0.5901, 0.7514]], "relaxed_in": "r²SCAN", "starting_structure": "a calculated one from the Alexandria database"}, "ground_state": {"method": "r²SCAN", "program": "dft", "energy_above_hull_meV_per_atom": 39, "magnetic_order": "antiferromagnetic"}, "notes_on_the_results": {"notes": ["In the calculated order, spins are opposed in all of the Cr–V2 pairs at 2.92 Å and in none of the V1–V2 pairs at 3.27 Å. An element's sites are numbered as they come in the structure. The real crystal's pattern can be another.", "It isn't an altermagnet, since a translation takes one spin's atoms to the other's, which makes the two spins' bands the same at every k-point. None of the orders that were searched is one.", "The remaining notes are on the crystal's structure and ground state.", "Against the structure on which the magnetic orders were first compared, the lowest one's relaxation strains the crystal by up to 1.8% and shifts atoms by up to 0.13 Å."]}}